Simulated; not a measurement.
{"material": "amorphous SiO₂/largely crystalline HfO₂ with an oxide layer of 75% Ta and 25% V", "family": "dipole layers between amorphous silica and largely crystalline hafnia", "design": {"dopant": "Ta", "codopant": "V", "share": 25}, "added_cations_1e14_per_cm2": {"Ta": 5.44, "V": 1.81}, "method": "Learned potentials made this structure. NEP89 quenched the two films, and PET-MAD relaxed them, and then, with every mass set to 25 u, melted the middle of the stack at 5000 K, held it at 3200 K for 4.5 ps, cooled it to 1400 K in 9 ps and then to 100 K, and relaxed it. r²SCAN at 500 eV (PAW, Γ point, dipole correction) then relaxed it for up to 12 steps, towards 0.12 eV/Å. Atoms tagged 0 stayed where the potentials put them, and those tagged 2 moved as one body. The undoped stacks' and crystalline oxides' values were calculated beforehand in the DFT code, with the same PAW files. A threshold shift is the vacuum step of a blank, which is the same stack with a layer of HfO₂, less this stack's.", "check_against_measurements": "This method missed its check: for six elements, differences between mean shifts were 0.32 V off, where 0.25 was allowed and predicting no change gives 0.44. That supports a large change's direction, and not its size. The other quantities are unchecked. No measured shift was compared for V.", "limits": "There is no silicon channel, gate metal or fixed charge, and the layer was put at the interface by hand. The potentials have no explicit long-range electrostatics. PET-MAD's energies favour large dipoles more than r²SCAN's do, so it probably exaggerates differences between layers. The slab's free faces can set its gap. The melt's height is fixed by an assumed volume for each oxide, which the added thickness mostly repeats.", "note": "This is one small glass. Its step scatters from glass to glass by 0.6 to 1.2 V, depending on the layer, so only the mean of many is a prediction. A state's shares are as the DFT code divides it among the atoms, and another division would give other shares.", "zero_of_the_shifts": "The blank only adds HfO₂ to HfO₂, which should shift nothing, yet its vacuum step lies 0.26 ± 0.05 V from that of the stack with no layer, for an unknown cause. So the zero of these shifts is unsure by about that much, and those from the blank were mostly more negative than the measured ones. This layer's mean shift is negative from the blank and positive from the stack with no layer, so the calculation doesn't show which way it moves a threshold.", "threshold_shift_of_all_cells_V": {"mean": -0.199, "standard_error": 0.051, "cells": 126, "mean_from_the_stack_with_no_layer": 0.058}, "r2SCAN": {"vacuum_step_hafnia_less_silica_eV": -2.103, "slab_gap_eV": 3.335, "highest_filled_state_shares": {"O": 0.95, "Si": 0.01, "Hf": 0.01, "Ta": 0.03, "V": 0.0}, "lowest_empty_state_shares": {"O": 0.28, "Si": 0.01, "Hf": 0.03, "Ta": 0.08, "V": 0.61}, "threshold_shift_V": 0.413, "largest_force_left_eV_per_angstrom": 0.112, "dopants": {"Ta": {"effective_coordination_number": 4.98, "oxygen_bond_angstrom": 1.927, "share_of_its_oxygens_on_Si": 0.31, "share_of_its_oxygens_on_Hf": 0.5}, "V": {"effective_coordination_number": 3.49, "oxygen_bond_angstrom": 1.695, "share_of_its_oxygens_on_Si": 0.38, "share_of_its_oxygens_on_Hf": 0.38}}, "Si_O_Si_bridges": 41, "oxygens_on_one_Si": 14, "O_O_bonds": 0}, "structure_from_the_learned_potentials": {"cell_angstrom": [10.5, 10.5, 30.0], "elements": "O O O O O O O O O Si O O Si Si O Si Si Si O O O O O O O Si O O O O O Si O O O O O O O O O O Si Si Si O Si O O O Si O O O Si Si O O Si Si Si O Si O Si Si O O Si O Si Si O Hf O O O O O O O Hf Hf O O O Hf Hf O Hf O O O Hf Hf O Hf O O O Hf O O O O O O Hf O O O O Hf O O Hf O Hf Hf O O O O Hf O Hf O O O O O Hf O Hf Hf O Hf Hf O Hf O Hf O O O O O Ta O Ta O O O O O O O O O O V Ta O O V O O Ta Ta O Ta O", "tags": "1001000100101011101011011101100011011110001100100000001011101111101100002221211212211121211222111111121212112122211111221221121112222212212221221111111111111111111111111111", "positions_angstrom": [[2.395, 2.542, 10.197], [7.977, 2.748, 6.957], [0.426, 9.484, 7.539], [3.416, 8.093, 12.873], [2.584, 2.646, 5.829], [4.185, 0.449, 6.29], [9.515, 9.741, 5.352], [1.622, 5.704, 9.996], [2.039, 4.202, 7.856], [7.746, 1.691, 8.152], [2.024, 9.619, 14.542], [6.371, 1.012, 7.696], [3.303, 1.895, 9.056], [0.568, 9.525, 5.913], [6.968, 4.201, 12.267], [5.076, 4.321, 9.204], [1.089, 5.14, 11.431], [9.56, 9.828, 8.327], [6.573, 10.275, 10.244], [1.297, 8.131, 5.415], [8.158, 6.01, 10.36], [4.157, 0.707, 9.712], [8.597, 4.931, 5.715], [10.281, 9.286, 12.535], [7.549, 2.137, 9.702], [1.313, 2.325, 11.373], [0.085, 3.268, 6.327], [6.423, 1.405, 14.649], [4.904, 3.996, 10.777], [8.351, 9.051, 7.571], [9.152, 0.88, 8.157], [5.559, 10.349, 6.948], [2.339, 3.908, 14.887], [10.48, 6.138, 12.078], [2.138, 6.81, 7.591], [0.532, 0.94, 11.188], [9.72, 9.526, 9.915], [6.069, 1.815, 11.858], [0.385, 3.666, 11.282], [9.245, 4.48, 8.299], [2.243, 1.184, 7.982], [7.773, 6.522, 7.666], [6.924, 2.288, 15.953], [4.832, 8.35, 12.177], [9.147, 3.828, 6.791], [1.614, 5.299, 5.532], [2.854, 3.678, 13.374], [8.038, 7.598, 5.33], [1.598, 0.23, 5.58], [6.657, 4.666, 8.926], [1.607, 3.85, 6.337], [4.051, 5.562, 8.849], [10.165, 6.702, 6.695], [6.602, 9.758, 5.809], [7.183, 1.112, 10.927], [1.216, 6.734, 6.256], [2.107, 2.344, 12.788], [5.531, 6.893, 11.857], [5.098, 9.91, 9.686], [2.69, 1.112, 6.412], [5.601, 3.353, 12.09], [2.363, 4.932, 12.434], [9.874, 10.32, 11.343], [4.467, 8.849, 10.694], [2.541, 8.114, 14.198], [8.066, 5.465, 8.847], [4.407, 2.984, 8.483], [8.507, 0.622, 11.714], [8.619, 6.443, 6.294], [5.19, 9.317, 8.18], [2.451, 5.576, 8.604], [8.099, 9.102, 5.96], [5.748, 4.018, 22.853], [4.279, 7.519, 24.24], [2.983, 2.272, 24.615], [4.709, 5.55, 20.799], [5.425, 9.268, 24.666], [10.032, 9.801, 15.979], [0.289, 2.886, 17.594], [8.278, 4.02, 22.663], [5.82, 2.274, 17.115], [6.865, 5.768, 23.144], [1.614, 2.271, 23.14], [1.897, 2.336, 21.052], [2.509, 7.447, 19.203], [8.268, 7.575, 12.434], [1.616, 9.27, 23.138], [1.053, 5.798, 19.262], [0.176, 2.268, 24.667], [3.301, 0.515, 20.549], [7.826, 8.629, 18.572], [2.984, 9.273, 24.613], [2.982, 5.774, 24.614], [4.278, 0.518, 24.243], [8.427, 3.906, 20.545], [7.211, 0.555, 18.883], [3.445, 3.929, 20.606], [7.1, 9.338, 20.984], [10.142, 4.494, 19.751], [5.773, 7.335, 19.612], [5.85, 9.377, 19.133], [3.028, 7.52, 22.656], [1.869, 9.386, 21.001], [5.423, 5.768, 24.666], [4.493, 10.18, 15.321], [8.233, 5.771, 24.62], [7.19, 2.203, 20.955], [5.842, 2.206, 19.1], [0.498, 4.021, 22.854], [9.744, 4.74, 15.624], [0.499, 7.521, 22.853], [0.177, 9.27, 24.666], [9.529, 7.52, 24.246], [1.717, 8.983, 17.417], [9.716, 2.135, 20.452], [0.977, 4.221, 16.265], [4.446, 6.057, 17.706], [0.722, 9.238, 19.383], [4.277, 4.018, 24.244], [8.279, 0.52, 22.661], [9.664, 9.285, 20.836], [8.235, 2.272, 24.621], [8.28, 7.519, 22.662], [8.461, 10.228, 17.148], [7.621, 5.82, 20.704], [6.866, 2.27, 23.146], [4.641, 0.544, 18.996], [4.463, 2.218, 20.803], [4.444, 9.25, 20.708], [3.028, 0.52, 22.657], [5.75, 0.52, 22.854], [9.531, 0.519, 24.244], [0.5, 0.52, 22.85], [1.614, 5.772, 23.14], [3.806, 7.332, 20.759], [5.425, 2.269, 24.67], [6.866, 9.27, 23.143], [8.516, 0.447, 20.481], [5.752, 7.519, 22.852], [9.528, 4.019, 24.247], [8.234, 9.272, 24.618], [8.356, 7.76, 20.326], [3.026, 4.02, 22.659], [0.176, 5.77, 24.668], [7.215, 3.928, 18.975], [7.276, 3.804, 15.509], [7.021, 5.994, 14.066], [5.949, 5.531, 18.823], [9.834, 0.137, 18.733], [7.18, 6.11, 12.08], [1.226, 7.231, 14.071], [9.135, 7.118, 14.912], [1.772, 0.724, 19.149], [4.773, 3.966, 18.972], [8.263, 1.548, 16.496], [7.005, 9.541, 15.896], [4.571, 8.712, 17.693], [5.791, 9.297, 13.081], [10.235, 7.345, 19.38], [1.555, 5.854, 17.278], [1.235, 10.087, 16.035], [9.99, 7.542, 13.294], [1.564, 1.122, 16.248], [7.131, 5.969, 17.287], [5.932, 10.201, 14.681], [2.068, 5.749, 21.026], [3.368, 7.478, 15.435], [0.774, 2.369, 19.314], [3.294, 7.49, 17.301], [2.078, 3.866, 19.092], [7.99, 5.566, 15.594], [4.474, 3.491, 13.258]]}, "structure_after_r2SCAN": {"cell_angstrom": [10.5, 10.5, 30.0], "elements": "O O O O O O O O O Si O O Si Si O Si Si Si O O O O O O O Si O O O O O Si O O O O O O O O O O Si Si Si O Si O O O Si O O O Si Si O O Si Si Si O Si O Si Si O O Si O Si Si O Hf O O O O O O O Hf Hf O O O Hf Hf O Hf O O O Hf Hf O Hf O O O Hf O O O O O O Hf O O O O Hf O O Hf O Hf Hf O O O O Hf O Hf O O O O O Hf O Hf Hf O Hf Hf O Hf O Hf O O O O O Ta O Ta O O O O O O O O O O V Ta O O V O O Ta Ta O Ta O", "tags": "1001000100101011101011011101100011011110001100100000001011101111101100002221211212211121211222111111121212112122211111221221121112222212212221221111111111111111111111111111", "positions_angstrom": [[2.432, 2.597, 10.161], [7.977, 2.748, 6.957], [0.426, 9.484, 7.539], [3.64, 7.804, 12.8], [2.584, 2.646, 5.829], [4.185, 0.449, 6.29], [9.515, 9.741, 5.352], [1.642, 5.732, 9.997], [2.039, 4.202, 7.856], [7.746, 1.691, 8.152], [2.597, 9.626, 14.408], [6.371, 1.012, 7.696], [3.323, 1.914, 9.027], [0.568, 9.525, 5.913], [7.079, 4.254, 12.148], [5.076, 4.319, 9.183], [1.221, 5.168, 11.455], [9.56, 9.828, 8.327], [6.636, 10.294, 10.215], [1.297, 8.131, 5.415], [8.327, 6.028, 10.321], [4.198, 0.744, 9.691], [8.597, 4.931, 5.715], [10.47, 9.391, 12.531], [7.579, 2.161, 9.698], [1.404, 2.371, 11.377], [0.085, 3.268, 6.327], [6.942, 1.354, 14.593], [4.935, 3.941, 10.746], [8.351, 9.051, 7.571], [9.152, 0.88, 8.157], [5.559, 10.349, 6.948], [2.602, 3.987, 14.828], [10.686, 6.192, 12.17], [2.138, 6.81, 7.591], [0.594, 1.012, 11.165], [9.779, 9.545, 9.917], [6.179, 1.823, 11.877], [0.475, 3.714, 11.371], [9.245, 4.48, 8.299], [2.243, 1.184, 7.982], [7.773, 6.522, 7.666], [7.568, 2.276, 15.817], [5.018, 8.356, 12.193], [9.147, 3.828, 6.791], [1.614, 5.299, 5.532], [3.05, 3.699, 13.307], [8.038, 7.598, 5.33], [1.598, 0.23, 5.58], [6.657, 4.666, 8.926], [1.607, 3.85, 6.337], [4.051, 5.562, 8.849], [10.165, 6.702, 6.695], [6.602, 9.758, 5.809], [7.259, 1.116, 10.915], [1.216, 6.734, 6.256], [2.272, 2.368, 12.756], [5.826, 6.998, 11.742], [5.141, 9.949, 9.682], [2.69, 1.112, 6.412], [5.732, 3.378, 12.032], [2.548, 4.948, 12.376], [9.969, 10.368, 11.32], [4.54, 8.964, 10.786], [2.864, 8.033, 14.159], [8.066, 5.465, 8.847], [4.416, 2.998, 8.433], [8.579, 0.618, 11.704], [8.619, 6.443, 6.294], [5.19, 9.317, 8.18], [2.451, 5.576, 8.604], [8.099, 9.102, 5.96], [6.644, 4.12, 22.802], [5.174, 7.621, 24.189], [3.879, 2.374, 24.564], [5.437, 5.58, 20.633], [6.321, 9.37, 24.615], [10.583, 9.73, 15.814], [0.929, 2.963, 17.548], [9.174, 4.122, 22.612], [6.579, 2.34, 17.074], [7.761, 5.87, 23.093], [2.51, 2.374, 23.089], [2.692, 2.373, 20.981], [3.125, 7.642, 19.186], [8.525, 7.63, 12.412], [2.511, 9.372, 23.087], [1.745, 5.909, 19.262], [1.072, 2.37, 24.616], [4.089, 0.59, 20.484], [8.55, 8.663, 18.524], [3.88, 9.375, 24.562], [3.878, 5.877, 24.563], [5.174, 0.62, 24.192], [9.127, 4.069, 20.497], [7.953, 0.625, 18.806], [4.156, 3.96, 20.521], [7.89, 9.433, 20.915], [10.737, 4.725, 19.627], [6.45, 7.374, 19.508], [6.578, 9.413, 19.006], [3.924, 7.622, 22.605], [2.668, 9.508, 20.962], [6.319, 5.87, 24.615], [4.943, 10.408, 15.551], [9.129, 5.873, 24.568], [7.992, 2.285, 20.887], [6.593, 2.275, 19.047], [1.394, 4.123, 22.803], [10.164, 4.94, 15.696], [1.395, 7.623, 22.802], [1.073, 9.372, 24.615], [10.425, 7.622, 24.195], [2.297, 9.06, 17.306], [10.484, 2.27, 20.356], [1.401, 4.421, 16.266], [4.855, 6.105, 17.727], [1.463, 9.328, 19.364], [5.173, 4.12, 24.193], [9.174, 0.622, 22.61], [10.448, 9.425, 20.788], [9.13, 2.374, 24.57], [9.176, 7.621, 22.61], [9.113, 10.255, 17.066], [8.413, 5.955, 20.882], [7.762, 2.372, 23.095], [5.395, 0.61, 18.92], [5.255, 2.295, 20.755], [5.225, 9.315, 20.621], [3.924, 0.623, 22.606], [6.646, 0.622, 22.803], [10.427, 0.621, 24.193], [1.396, 0.622, 22.799], [2.509, 5.874, 23.089], [4.546, 7.421, 20.654], [6.321, 2.371, 24.619], [7.762, 9.372, 23.092], [9.278, 0.558, 20.394], [6.648, 7.621, 22.802], [10.424, 4.122, 24.196], [9.13, 9.375, 24.568], [9.133, 7.846, 20.316], [3.922, 4.122, 22.608], [1.071, 5.872, 24.617], [7.799, 4.121, 19.009], [7.849, 3.778, 15.293], [7.31, 6.002, 14.005], [6.407, 5.564, 18.706], [10.56, 0.226, 18.631], [7.419, 6.158, 12.045], [1.443, 7.328, 14.191], [9.34, 7.239, 14.904], [2.55, 0.778, 19.054], [5.338, 3.925, 18.815], [8.933, 1.536, 16.297], [7.441, 9.648, 16.022], [5.182, 8.74, 17.652], [5.879, 9.261, 13.236], [10.955, 7.467, 19.386], [2.112, 6.01, 17.277], [1.772, 10.101, 15.882], [10.222, 7.657, 13.304], [2.022, 1.143, 16.085], [7.508, 6.005, 17.144], [6.301, 10.219, 14.787], [2.871, 5.85, 20.971], [3.797, 7.495, 15.376], [1.515, 2.384, 19.208], [3.813, 7.621, 17.243], [2.698, 3.96, 19.076], [8.357, 5.599, 15.501], [4.661, 3.52, 13.246]]}, "run_times": ["melt and quench of 2 cells with the learned potential PET-MAD, 64 runs (172 atoms): 2,149 to 5,078 s each on 4 vCPUs (AMD EPYC, Intel Xeon).", "r²SCAN relaxation, 128 runs (172 atoms): 144 to 738 s each on 16 vCPUs (AMD EPYC, Intel Xeon).", "HSE06 single point, 4 runs (172 atoms): 580 to 1,245 s each on 16 vCPUs (AMD EPYC, Intel Xeon)."]}